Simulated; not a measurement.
{"formula": "BaBiNbO6", "space_group": "P-31c", "property": "electronic permittivity and Born charges", "method": {"name": "HSE06 perturbation theory, with the ions held, on the structure from r²SCAN", "program": "dft", "known_error": "In our tests of HSE06 on 19 crystals without moments, the electronic permittivity was typically 2% from the measured one, and at worst 35% too low."}, "notes": ["The indices and the reflectance, at normal incidence, hold well below the gap and above the vibrations, and the polarisability is by Clausius and Mossotti's relation. A single permittivity is a mean over directions, and the single index and the reflectance follow from the mean electronic permittivity. The principal indices are listed lowest first, and the birefringence is their spread.", "Tensors have x along a and y in the plane of a and b, and a Born tensor is that of the atom at its site's listed position, with a row for each direction of the field.", "The structure's stability wasn't tested in HSE06.", "The values leave out spin–orbit coupling.", "The remaining notes are on the crystal's structure and ground state.", "The gap in r²SCAN is typically 20 to 30% too narrow, by our tests."], "values": {"electronic_permittivity": 4.03, "refractive_index": 2.01, "principal_refractive_indices": [1.741, 2.127, 2.127], "birefringence": 0.386, "reflectance_below_the_gap": 0.112, "electronic_polarisability_Å3_per_formula_unit": 17.9, "electronic_permittivity_tensor": [[4.52, 0, 0], [0, 4.52, 0], [0, 0, 3.03]], "born_charges_e": [{"site": "Ba", "mean": 2.89, "tensor": [[2.62, -0.01, 0], [0.01, 2.62, 0], [0, 0, 3.42]]}, {"site": "Bi", "mean": 4.62, "tensor": [[5.67, 0, 0], [0, 5.67, 0], [0, 0, 2.54]]}, {"site": "Nb", "mean": 6.15, "tensor": [[7.45, 0, 0], [0, 7.45, 0], [0, 0, 3.55]]}, {"site": "O", "mean": -2.28, "tensor": [[-2.7, -1.0, -0.29], [-1.07, -2.54, -0.68], [0.01, -0.64, -1.58]]}]}, "structure": {"cell": {"a": 5.521, "c": 11.337}, "sites": [["Ba", "2b", 0, 0, 0], ["Bi", "2c", "1/3", "2/3", 0.25], ["Nb", "2d", "2/3", "1/3", 0.25], ["O", "12i", 0.0138, 0.3982, 0.6489]], "relaxed_in": "r²SCAN", "starting_structure": "a calculated one from the Alexandria database"}, "ground_state": {"method": "r²SCAN", "program": "dft", "energy_above_hull_meV_per_atom": 62, "magnetic_order": "none"}, "run_times": {"this_property": ["HSE06 single point (18 atoms, 32 k-points): 58 s on 16 vCPUs (Intel Xeon).", "HSE06 DFPT permittivity and Born charges with their ground state (18 atoms, 32 k-points, further k-points of its own for the field's response): 1.8 min on 32 vCPUs (Intel Xeon).", "Together these used 71 vCPU-minutes."]}}